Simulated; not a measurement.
{"formula": "Rb4Au2AsP", "space_group": "Amm2", "property": "Mössbauer parameters", "of": {"nucleus": "197Au"}, "method": {"name": "r²SCAN+rVV10", "program": "dft", "known_error": "Those of linear gold(I) were 11 to 38% too small, and those of square-planar gold(III) up to 1.9 mm/s off, most of all where the measured one is near zero."}, "notes": ["Spin–orbit coupling is left out, which can move the gradients at and beside Au. In our tests it moved some heavy elements' by next to nothing, and Bi's in Bi₂Se₃ by over half.", "The line was fitted to shifts from −1.47 to +2.45 mm/s, so one outside that range may be further off.", "The remaining notes are on the crystal's structure and ground state.", "The gap in r²SCAN+rVV10 is typically 20 to 30% too narrow, by our tests."], "structure": {"cell": {"a": 6.332, "b": 10.263, "c": 7.64}, "sites": [["Rb", "4d", 0, 0.1702, 0], ["Rb", "4e", 0.5, 0.1715, 0.2984], ["Au", "4c", 0.2538, 0, 0.6567], ["As", "2a", 0, 0, 0.4044], ["P", "2b", 0.5, 0, 0.8942]], "relaxed_in": "r²SCAN+rVV10", "starting_structure": "a calculated one from the Open Quantum Materials Database"}, "values": {"sites": {"Au": {"isomer_shift_mm_per_s": null, "quadrupole_splitting_mm_per_s": -5.87, "Vzz_1e21_V_per_m2": -55.3, "asymmetry": 0.04, "Vzz_axis": "along its bonds to As and P"}}}, "ground_state": {"method": "r²SCAN+rVV10", "program": "dft", "energy_above_hull_meV_per_atom": 0, "magnetic_order": "none"}, "notes_on_the_results": {"notes": ["The parameters are for atoms at rest. Velocities are for the γ ray of 77.3 keV. The splitting has the sign of eQVzz, for the ground level's tabulated quadrupole moment Q of +547 mb (Stone, IAEA, INDC(NDS)-0833, 2021).", "At Au the isomer shift comes out as +3.95 mm/s.", "By Löwdin's projections in the DFT code, Au's d orbitals hold 9.73 electrons, and dxy + dx²−y² − (dxz + dyz)/2 − dz² is +0.20, with z along the axis of Vzz. These counts move charge from anions to cations, so they compare only between sites with like neighbours, and to about 0.03 electron. A positive imbalance makes Vzz more positive, but uneven p orbitals, which aren't counted, often outweigh it.", "The isomer shift is against a source in Pt, from the density at the nucleus by a straight line that is fitted to the measured shifts of 12 sites. It misses those by nearly a fifth of their range, so the shift isn't given as a value."]}, "run_times": {"this_property": ["r²SCAN+rVV10 single point with electric field gradients (8 atoms, 150 k-points): 25 s on 4 vCPUs (Intel Xeon).", "r²SCAN+rVV10 single point (8 atoms, 150 k-points): 44 s on 4 vCPUs (Intel Xeon).", "Together these used 4.6 vCPU-minutes."]}}